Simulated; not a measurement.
{"formula": "Cs2AgBiBr6", "space_group": "Fm-3m", "property": "the elastic constants, and the bulk, shear and Young's moduli, in a hybrid", "method": {"name": "small strains in a hybrid, starting from the crystal as relaxed in HSEsol", "program": "dft", "run_in": "HSEsol", "as_run": ["The DFT code strained the relaxed crystal in HSEsol. Its stresses are corrected for a coarse k-mesh by runs of r²SCAN."], "in_general": "The crystal is strained slightly along each independent direction, in the hybrid that relaxed it and its own magnetic order. Each cell's atoms are relaxed on a coarse k-mesh, and r²SCAN's change of stress on a fine one corrects for that, except in a magnetic or correlated insulator, or where a strain nearly closes r²SCAN's gap. The moduli are Hill's means at 0 K. The DFT code relaxes the crystal and each strained cell's atoms, and gives the stresses. Our own scripts combine them and fit the constants."}, "notes": ["The DFT code strained the relaxed crystal in HSEsol. Its stresses are corrected for a coarse k-mesh by runs of r²SCAN."], "values": {"bulk_modulus_in_GPa": 26, "shear_modulus_in_GPa": 10, "Young's_modulus_in_GPa": 26}, "structure": {"cell": {"a": 11.203}, "sites": [["Cs", "8c", 0.25, 0.25, 0.25], ["Ag", "4a", 0, 0, 0], ["Bi", "4b", 0.5, 0.5, 0.5], ["Br", "24e", 0.248, 0, 0]], "relaxed_in": "HSEsol", "starting_structure": "a calculated one from the Materials Project"}, "notes_on_the_results": {"notes": ["Elastic constants in GPa (atoms relaxed under strains of about 1%): C₁₁ = 44.5, C₁₂ = 16.8, C₄₄ = 7.4.", "A polycrystal, by Hill's mean: bulk modulus 26.0 GPa, shear modulus 9.5 GPa, Young's modulus 25.5 GPa, Poisson's ratio 0.34.", "Held at the hybrid's lattice and not its own, and with its atoms relaxed, r²SCAN gives a bulk modulus of 30.4 GPa and a shear modulus of 11.4 GPa."]}, "run_times": {"this_calculation": ["r²SCAN relaxation in a fixed cell for the elastic constants (10 atoms, 4×4×4 k-mesh, 3 steps): 15 s on 4 vCPUs (AMD EPYC).", "r²SCAN relaxation in a fixed cell for the elastic constants, 2 runs (10 atoms, 4×4×4 k-mesh): 14 s (4 steps) and 16 s (5 steps) on 16 vCPUs (AMD EPYC).", "HSEsol relaxation in a fixed cell for the elastic constants, 2 runs (10 atoms, 16 k-points): 44 s (3 steps) and 1.8 min (4 steps) on 16 vCPUs.", "r²SCAN single point for the elastic constants, 4 runs (10 atoms): from 3 s (16 k-points) to 7 s (4×4×4 k-mesh) on 4 vCPUs (AMD EPYC), summing to 21 s.", "Together these used 51 vCPU-minutes."]}}